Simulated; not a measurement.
{"formula": "CaYS2", "space_group": "R-3m", "property": "phonon-limited electrical resistivity", "method": {"name": "Harmonic phonons and their coupling to the electrons by linear response in r²SCAN, without spin–orbit coupling, and then the Boltzmann equation, whose result our own script scales to the converged plasma energy", "program": "dft", "known_error": "In our tests it gave 0.35 to 1.6 times the measured resistivities of 37 compounds, and typically 0.85 times."}, "notes": ["The mesh of phonons stands for a supercell 11 Å wide. The electrons' smearing of 0.4 eV, with which the phonons were calculated, can hide a weak charge-density wave. For the sums over the Fermi surface, the phonons and their coupling were interpolated onto a much denser mesh.", "The resistivity that is given without an axis is the inverse of the conductivity's mean over directions, the mean free path is a mean too, and the plasma energy a root mean square.", "In our tests on 20 superconductors, λ in r²SCAN was typically 1.5 times the value inferred from experiment."], "caution": "Some of these results are doubtful; see the notes after them.", "structure": {"cell": {"a": 3.935, "c": 19.563}, "sites": [["Ca", "3a", 0, 0, 0], ["Y", "3b", 0, 0, 0.5], ["S", "6c", 0, 0, 0.2485]], "relaxed_in": "r²SCAN", "starting_structure": "a calculated one from the Alexandria database"}, "values": {"resistivity_300K_microohm_cm": 22, "resistivity_by_axis_300K_microohm_cm": {"a": 20, "c": 28}, "resistivity_rise_300K_percent_per_K": 0.37, "resistivity_77K_microohm_cm": 3.1, "resistivity_of_8nm_wire_along_best_of_three_axes_300K_microohm_cm": 39, "current_weighted_mean_free_path_300K_nm": 7.9, "drude_lifetime_300K_fs": 10, "electronic_thermal_conductivity_by_wiedemann_franz_300K_W_per_m_K": 33, "plasma_energy_eV": 4.7, "plasma_energy_by_axis_eV": {"a": 5.0, "c": 3.9}, "root_mean_square_fermi_speed_1e6_m_per_s": 0.75, "states_of_both_spins_at_fermi_level_per_eV_per_atom": 0.33, "electron_phonon_coupling_lambda": 0.34, "transport_electron_phonon_coupling": 0.43, "phonon_energy_below_which_half_of_the_transport_coupling_lies_meV": 16, "phonon_energy_below_which_half_of_the_resistivity_at_77K_lies_meV": 14}, "ground_state": {"method": "r²SCAN", "program": "dft", "energy_above_hull_meV_per_atom": 18, "magnetic_order": "none"}, "notes_on_the_results": {"notes": ["In μΩ cm, the resistivity is 1207 times the transport coupling, λ_tr, over the square of the plasma energy in eV, times 0.94 for how fully 300 K excites the phonons, and times 0.98 for the rest: the current favours the states that scatter least, and the bands change within kT of the Fermi level. The rise with temperature and the value at 77 K are by Ziman's formula, which at 77 K lay 10 to 80% above the full Boltzmann equation in our tests.", "The wire is a square one along a, the best of three directions at right angles, whose walls scatter every electron diffusely. Wires in other directions may differ: in our two tests on cubic metals, they gave up to 7% more in NiAl, and about twice as much in ReO₃.", "The mean free path isn't scaled to the converged plasma energy, and its convergence with the mesh for the Fermi surface wasn't checked. With an eighth of the points on the mesh for the Fermi surface, the resistivity comes out 3% lower, and changes by up to 3% along single directions, and the wire's differs by 1%. The full mesh's density of states is within 3% of the converged one. The phonons' own mesh wasn't refined. At q = (0, 0, 1.5) and q = (0.5, 0, 0.5) in the reciprocal axes of the cell that is given, where a distortion would double the primitive cell, the phonons are merely interpolated, so an instability there could be missed."]}, "run_times": {"this_property": ["r²SCAN single point (4 atoms, 108 k-points): 6 s on 4 vCPUs (Intel Xeon).", "r²SCAN relaxation (4 atoms, 500 k-points, 3 steps): 9 s on 4 vCPUs (Intel Xeon).", "r²SCAN relaxation (4 atoms, 2,916 k-points, 3 steps): 6 s on 16 vCPUs (Intel Xeon).", "r²SCAN DFPT electron–phonon coupling with its ground state, Boltzmann resistivity and Eliashberg equations (4 atoms, 432 k-points, 16-point q-mesh, 8,192-point fine k- and q-mesh): 9.5 min on 16 vCPUs (Intel Xeon).", "Together these used 2.6 vCPU-hours."]}}